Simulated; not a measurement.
{"formula": "Mn3OF5", "space_group": "P-1", "property": "band gap", "method": {"name": "HSE06, without phonons or spin–orbit coupling", "program": "dft", "known_error": "In our tests on 44 magnetic insulators of 3d metals, HSE06 missed the measured gap, mostly an edge of absorption, by 0.7 eV on average, and was usually too wide."}, "notes": ["The least direct gap is taken within one spin.", "HSE06's band edges were sought on its k-mesh, at points where the ground state's bands lie at or near their edges, and where its own levels pointed to a narrower gap. So a place that symmetry doesn't fix is usually taken from those bands, and is only rough.", "Coordinates of k are in the reciprocal axes of the conventional cell.", "The remaining notes are on the crystal's structure and ground state.", "r²SCAN+U can choose the wrong magnetic order, or give one to a crystal that really has none."], "caution": "The crystal's structure or ground state is in some doubt; see the notes after the results.", "structure": {"cell": {"a": 4.797, "b": 5.658, "c": 8.112, "alpha": 87.64, "beta": 89.32, "gamma": 86.64}, "sites": [["Mn", "1a", 0, 0, 0], ["Mn", "1e", 0.5, 0.5, 0], ["Mn", "2i", 0.0004, 0.3363, 0.6637], ["Mn", "2i", 0.4625, 0.8522, 0.6908], ["O", "2i", 0.2871, 0.781, 0.9196], ["F", "2i", 0.1775, 0.9768, 0.2306], ["F", "2i", 0.1898, 0.6418, 0.5697], ["F", "2i", 0.2144, 0.2786, 0.8941], ["F", "2i", 0.315, 0.4696, 0.221], ["F", "2i", 0.3199, 0.1494, 0.549]], "relaxed_in": "r²SCAN+U (U = 1.7 eV on Mn)", "starting_structure": "a calculated one from the Materials Project"}, "values": {"band_gap_eV": 1.6, "gap_type": "indirect", "valence_top_at": "zone-boundary point k = (0.5, 0, 0)", "conduction_bottom_at": "zone-boundary point k = (0, 0, 0.5)", "least_direct_gap_eV": 1.77, "least_direct_gap_at": "near k = (0.11, 0.21, −0.34)", "sizes_of_the_largest_moments_within_atomic_spheres_μB": {"Mn": 4.2}}, "ground_state": {"method": "r²SCAN+U", "program": "dft", "energy_above_hull_meV_per_atom": 42, "band_gap_eV": 0.75, "magnetic_order": "ferrimagnetic"}, "notes_on_the_results": {"notes": ["Both edges belong to the majority spin.", "The remaining notes are on the crystal's structure and ground state.", "Another structure of this formula, one from the Materials Project in space group C2/m, lies 21 meV per atom below the crystal."]}, "run_times": {"this_property": ["HSE06 single point with band energies (18 atoms, 36 k-points, bands at 6 k-points, spin-polarised): 56 s on 16 vCPUs (Intel Xeon)."]}}